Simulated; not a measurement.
{"formula": "InP", "space_group": "F-43m", "property": "point defect", "of": {"defect": "interstitial Al"}, "method": {"name": "HSE06 supercell at one k-point, with the atoms relaxed from where r²SCAN+rVV10 left them after a search in PBEsol, and corrected for its size, with r²SCAN+rVV10's changes of energy in a larger supercell of 128 atoms", "program": "VASP 6.6.1, with our DFT code for the band gap and the permittivities, our DFT code for the step to the valence-band top, and pydefect 0.10.1 for the correction", "known_error": "This sort of defect wasn't checked systematically, but donors' levels deeper than 0.1 eV were 0.3 eV from measured ones on average, and anion vacancies' 0.5 eV; those tests had no larger supercell and no relaxation in the hybrid. This method failed a later check on impurities of many sorts, though it would have passed without the cases in Ge. It missed 11 of 52 measured levels, and we allowed at most a fifth. With each missed one put at a band edge, it was off by 17% of the gap on average, and a guess of mid-gap by 24%. That leaves out 54 more, which it hadn't settled or hadn't been run for. Of the 33 in hosts other than Ge it missed 2, and was off by 9%, against that guess's 24%. Any check of this hybrid's levels against measurement, here or in the notes, used r²SCAN's step from the supercell's highest filled level to the valence-band top. None was repeated with the hybrid's own step, which is used here. That step is calculated in our DFT code, and is taken to be the same in VASP."}, "notes": ["Charges from +3 to −1 were calculated, in a supercell of 54 atoms whose images lie 12.5 Å apart. There, at one mean-value k-point, away from Γ, VASP relaxed 13 defect structures with PBEsol, and then, with r²SCAN+rVV10, the best at each charge that the defect held. A relaxation stops, often at its first step in the second functional, once it is predicted to gain under 4 meV more in the first or 8 meV in the second, and that gain is counted. One that runs out of steps may have up to 50 meV left. The size correction (after Kumagai and Oba) uses a static permittivity of 12.5.", "Each charge's spin was chosen at a k-point that splits degenerate levels, and in PBEsol unless another came close there, so a higher one may be the true one. Only its likeliest places were calculated, so a lower one may have been missed. Only the nearest neighbours are listed, so longer bonds may be left out.", "A shallow level's depth isn't the hybrid's own, since the model takes its mass and permittivity from the study in r²SCAN."], "caution": "Some of these results are doubtful; see the notes after them.", "values": {"host_band_gap_eV": 1.42, "stable_charges": [3, 2, 1, 0], "transition_levels": [{"charges": "+3/+2", "above_valence_band_eV": 0.74, "below_conduction_band_eV": 0.67}, {"charges": "+2/+1", "above_valence_band_eV": 1.13, "below_conduction_band_eV": 0.29}, {"charges": "+1/0", "above_valence_band_eV": 1.42, "below_conduction_band_eV": 0.0, "kind": "shallow donor"}], "capture_of_a_carrier": {"charge_before": 2, "captures": "hole", "zero_phonon_line_eV": 0.74, "relaxation_energy_eV": 0.17, "mean_phonon_energy_meV": 27, "huang_rhys_factor": null, "classical_barrier_to_nonradiative_capture_eV": null, "emission_peak_if_radiative_eV": 0.57, "emission_width_at_300_K_eV": 0.23}}, "structure": {"cell": {"a": 5.886}, "sites": [["In", "4a", 0, 0, 0], ["P", "4c", 0.25, 0.25, 0.25]], "relaxed_in": "r²SCAN+rVV10", "starting_structure": "a measured one from the Crystallography Open Database"}, "ground_state": {"method": "r²SCAN+rVV10", "program": "our DFT code", "energy_above_hull_meV_per_atom": 0, "magnetic_order": "none"}, "notes_on_the_results": {"notes": ["VASP then relaxed the perfect cell and five of the defect's structures in HSE06, on the same lattice but without dispersion forces. The perfect cell's atoms hardly moved. The valence-band top is the perfect cell's highest level, moved by HSE06's own step from its k-point to the true top, and the gap of 1.4 eV is HSE06's by our DFT code. The step from the perfect cell's highest filled level to the valence-band top is 0.14 eV, by two HSE06 runs in our DFT code on r²SCAN+rVV10's structures: the perfect supercell at its one k-point, and the crystal's own cell on a k-mesh. Having only one k-point shifts that level, usually downwards through the exact exchange, and counting the step from it cancels that error.", "With r²SCAN+rVV10, VASP also relaxed the states that are stable or nearly so in a larger supercell, of 128 atoms whose images lie 16.6 Å apart, and corrected them likewise. That changed their energies by −0.13 eV at +3, +0.03 eV at +2 and +0.11 eV at +1. HSE06 wasn't run in that cell, and its energies at those charges are given the same changes. A still larger cell might move a level by up to as much again, either way.", "As the Fermi level rises through the gap, the defect's charge goes from +3 to +2, then +1, then 0. (+3/+2) lies 0.74 eV above the valence-band top and 0.67 eV below the conduction-band bottom. (+2/+1) lies 1.13 eV above the valence-band top and 0.29 eV below the conduction-band bottom. (+1/0) is shallow: no deeper state of its electron was found, and a hydrogen-like model with a calculated band mass of 0.097 free-electron masses binds it by under 0.01 eV. No negative state was found to be stable in the gap.", "Counting from the valence-band top, the study from r²SCAN+rVV10's energies, in the same gap, has (+3/+2) at 0.71 eV; (+2/+1) at 1.10 eV; (+1/0) shallow, under 0.01 eV from the conduction-band bottom by a hydrogen-like model.", "At a charge of +3, it has 4 P at 2.42 to 2.45 Å. At a charge of +2, with one unpaired electron and 56% of the atoms' spin on one Al and two In, it has 4 P at 2.44 to 2.47 Å. At a charge of +1, it has 4 P at 2.44 to 2.50 Å.", "The defect's own relaxation in HSE06 gained 0.01 eV at +3, 0.01 eV at +2, 0.01 eV at +1, 0.01 eV at 0 and 0.01 eV at −1.", "At a charge of +2 the defect can capture a hole from the valence-band top, which frees 0.74 eV. The atoms then move, by 1.5 amu^½ Å in mass-weighted distance, and give 0.17 eV to phonons, so the emission peaks at 0.57 eV. Of that relaxation, 0.09 eV is the correction for the cell's size, mostly for the ions' polarisation beyond it. The motion and its forces are only those within the cell. By the forces that set off that motion, the phonons' mean energy is 27 meV. That makes the band 0.16 eV wide at half its height in the cold, and 0.23 eV at 300 K. The classical barrier to capture and the Huang–Rhys factor are too sensitive to the small forces that were left on the initial structure to be given. Any error in HSE06's gap passes into these energies. Stiff modes rule the phonons' mean energy, so a Huang–Rhys factor made from it would be a lower bound. In our one test, HSE06 put the emission of C in GaN 0.6 eV too low.", "At a charge of −1 at least one starting structure didn't settle, or rearranged the whole cell, and is left out.", "The functionals r²SCAN+rVV10, HSE06 and DD-RSH-CAM agree that this defect can turn positive (a donor level), and that it is stable at a charge of +3, +2, +1 and 0. A level counts here however deep it is, and needn't dope the crystal. Of the levels that can be compared, (+3/+2) differs most: r²SCAN+rVV10, HSE06 and DD-RSH-CAM put it 50%, 52% and 57% of the way up their gaps, and differ by 7% of the gap. These results aren't independent: each hybrid starts from r²SCAN+rVV10's structures and spins and tries no other charge, and r²SCAN+rVV10 takes HSE06's band edges. In this comparison HSE06's valence-band top rests on its own step from the supercell's k-point, and DD-RSH-CAM's on r²SCAN's, which can by itself part their levels.", "The remaining notes are on the crystal's structure and ground state.", "At its size, the gap in r²SCAN+rVV10 is typically 20 to 40% too narrow, by our tests, and can be under half the real one."]}, "run_times": {"this_property": ["Our DFT code, r²SCAN single point, 2 runs (2 atoms): 2 s (6×6×6 k-mesh) and 3 s (9×9×9 k-mesh) on 4 vCPUs (Intel Xeon).", "Our DFT code, r²SCAN single point with band energies, 3 runs (2 atoms): from 4 s (7×7×7 k-mesh, bands at 4 k-points) to 7 s (6×6×6 k-mesh, bands at 45 k-points) on 4 vCPUs, summing to 17 s.", "Our DFT code, HSE06 single point with band energies (2 atoms, 7×7×7 k-mesh, bands at 2 k-points): 11 s on 16 vCPUs (AMD EPYC).", "Our DFT code, r²SCAN DFPT Γ-point phonons, permittivity and Born charges with their ground state (2 atoms, 432 k-points, 2,000-point k-mesh for the density and further k-points of its own for the field's response): 14 s on 4 vCPUs (AMD EPYC).", "pydefect, finite-size charge corrections, 25 runs: 1 to 4 s each on 4 vCPUs (AMD EPYC), summing to 47 s.", "Our DFT code, HSE06 single point of the perfect supercell for the step to the valence-band top (54 atoms, 1 k-point): 23 s on 16 vCPUs (Intel Xeon).", "Our DFT code, HSE06 single point with band edges for the step to the valence-band top (2 atoms, 576 k-points): 11 s on 16 vCPUs (Intel Xeon).", "Its runs, timed or not, include those on the perfect crystal, and the semilocal search for the defect's structures."]}}